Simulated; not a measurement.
{"series": "A free film of a compound in the phase polar orthorhombic (Pca2₁) with (110) faces, 8 layers of cations thick, at +3% biaxial strain, bare", "what_changes": "the compound", "about": "These values are gathered from the members' own records, and the series may have further members that aren't given here. A pair of members is compared in the methods that have both. The methods disagree on it if two put it in opposite orders, each by more than any stated margin, and it's otherwise too close to tell if one is within that margin. Signs are counted likewise. A percentage is null where the mean size is within the margin. Agreement between methods doesn't show that they're right.", "quantities": [{"quantity": "the mean surface energy of its two faces, in J/m²", "methods_and_checks": ["Single points, in VASP unless another code is named, on r²SCAN+rVV10 structures that the learned potential PET-MAD searched, at 0 K with static nuclei. One-shot HSE06 is HSE06's energy and levels on r²SCAN+rVV10's orbitals, without self-consistency. r²SCAN+rVV10's bare surface energies, as means over Wulff shapes, against 17 measured on oxides, nearly all by calorimetry on powders: 28% off on average (our mark is 25%), and 7 are too large in size; the changes between them are 79% off (mark 50%), and 37 of 49 go the right way. This missed our marks. The measurements disagree too: monoclinic ZrO2 has 3.45 J/m² by its heat of solution (Radha et al., 2009), and 1.93 by that of adsorbing water (Drazin and Castro, 2015). r²SCAN+rVV10's shifts of the outer atoms, against 18 from diffraction on TiO2, Al2O3, MgO and ZnO: 64% off on average (our mark is 40%), and 12 are too large in size; 16 of 18 have the right sign. This missed our marks. A search with twice the effort, from another seed, found a lower form, by over 0.02 J/m², in 0 of 40 bare films that keep their phase. The largest gain was 0.00 J/m², or 0% of their mean surface energy. The records give the forms so found, but a film with no such start may have missed as much."], "members": [{"member": "HfO2", "note": "A film that we count as having left this phase is 0.05 J/m² lower in r²SCAN+rVV10.", "r²SCAN+rVV10": 1.897, "r²SCAN": 1.661, "PBEsol": 1.532, "LDA": 1.712, "one-shot HSE06": 1.516, "HSE06": 1.509}, {"member": "ZrO2", "r²SCAN+rVV10": 1.73, "r²SCAN": 1.512, "PBEsol": 1.395, "LDA": 1.582, "one-shot HSE06": 1.394, "HSE06": 1.393}, {"member": "Hf0.5Zr0.5O2", "r²SCAN+rVV10": 1.798, "r²SCAN": 1.572, "PBEsol": 1.45, "LDA": 1.634, "one-shot HSE06": 1.448, "HSE06": 1.445}], "agreement": {"margin": 0.02, "all methods": {"on_each_member's_sign": {"agree": 3, "disagree": 0}, "on_each_pair's_order": {"agree": 3, "disagree": 0}}, "r²SCAN against r²SCAN+rVV10": {"on_each_member's_sign": {"agree": 3, "disagree": 0}, "on_each_pair's_order": {"agree": 3, "disagree": 0}, "mean_difference": -0.227, "mean_absolute_difference_as_percent_of_the_mean_size": 12.5, "mean_absolute_difference_in_changes_between_members_as_percent_of_their_mean_size": 10.8}, "PBEsol against r²SCAN+rVV10": {"on_each_member's_sign": {"agree": 3, "disagree": 0}, "on_each_pair's_order": {"agree": 3, "disagree": 0}, "mean_difference": -0.349, "mean_absolute_difference_as_percent_of_the_mean_size": 19.3, "mean_absolute_difference_in_changes_between_members_as_percent_of_their_mean_size": 18.0}, "LDA against r²SCAN+rVV10": {"on_each_member's_sign": {"agree": 3, "disagree": 0}, "on_each_pair's_order": {"agree": 3, "disagree": 0}, "mean_difference": -0.166, "mean_absolute_difference_as_percent_of_the_mean_size": 9.2, "mean_absolute_difference_in_changes_between_members_as_percent_of_their_mean_size": 22.2}, "one-shot HSE06 against r²SCAN+rVV10": {"on_each_member's_sign": {"agree": 3, "disagree": 0}, "on_each_pair's_order": {"agree": 3, "disagree": 0}, "mean_difference": -0.356, "mean_absolute_difference_as_percent_of_the_mean_size": 19.7, "mean_absolute_difference_in_changes_between_members_as_percent_of_their_mean_size": 26.9}, "HSE06 against r²SCAN+rVV10": {"on_each_member's_sign": {"agree": 3, "disagree": 0}, "on_each_pair's_order": {"agree": 3, "disagree": 0}, "mean_difference": -0.359, "mean_absolute_difference_as_percent_of_the_mean_size": 19.9, "mean_absolute_difference_in_changes_between_members_as_percent_of_their_mean_size": 30.5}}}, {"quantity": "the film's energy over the compound's usual crystal, in meV per cation", "methods_and_checks": ["Single points, in VASP unless another code is named, on r²SCAN+rVV10 structures that the learned potential PET-MAD searched, at 0 K with static nuclei. One-shot HSE06 is HSE06's energy and levels on r²SCAN+rVV10's orbitals, without self-consistency. r²SCAN+rVV10's bare surface energies, as means over Wulff shapes, against 17 measured on oxides, nearly all by calorimetry on powders: 28% off on average (our mark is 25%), and 7 are too large in size; the changes between them are 79% off (mark 50%), and 37 of 49 go the right way. This missed our marks. The measurements disagree too: monoclinic ZrO2 has 3.45 J/m² by its heat of solution (Radha et al., 2009), and 1.93 by that of adsorbing water (Drazin and Castro, 2015). r²SCAN+rVV10's shifts of the outer atoms, against 18 from diffraction on TiO2, Al2O3, MgO and ZnO: 64% off on average (our mark is 40%), and 12 are too large in size; 16 of 18 have the right sign. This missed our marks. A search with twice the effort, from another seed, found a lower form, by over 0.02 J/m², in 0 of 40 bare films that keep their phase. The largest gain was 0.00 J/m², or 0% of their mean surface energy. The records give the forms so found, but a film with no such start may have missed as much."], "members": [{"member": "HfO2", "note": "A film that we count as having left this phase is 0.05 J/m² lower in r²SCAN+rVV10.", "r²SCAN+rVV10": 698.8, "r²SCAN": 629.4, "PBEsol": 598.5, "LDA": 685.5, "one-shot HSE06": 601.5, "HSE06": 600.2}, {"member": "ZrO2", "r²SCAN+rVV10": 639.6, "r²SCAN": 574.5, "PBEsol": 563.3, "LDA": 647.6, "one-shot HSE06": 566.9, "HSE06": 566.5}, {"member": "Hf0.5Zr0.5O2", "r²SCAN+rVV10": 664.8, "r²SCAN": 597.9, "PBEsol": 577.7, "LDA": 663.5, "one-shot HSE06": 582.7, "HSE06": 582.2}], "agreement": {"margin": 3.0, "all methods": {"on_each_member's_sign": {"agree": 3, "disagree": 0}, "on_each_pair's_order": {"agree": 3, "disagree": 0}}, "r²SCAN against r²SCAN+rVV10": {"on_each_member's_sign": {"agree": 3, "disagree": 0}, "on_each_pair's_order": {"agree": 3, "disagree": 0}, "mean_difference": -67.1, "mean_absolute_difference_as_percent_of_the_mean_size": 10.1, "mean_absolute_difference_in_changes_between_members_as_percent_of_their_mean_size": 7.3}, "PBEsol against r²SCAN+rVV10": {"on_each_member's_sign": {"agree": 3, "disagree": 0}, "on_each_pair's_order": {"agree": 3, "disagree": 0}, "mean_difference": -87.9, "mean_absolute_difference_as_percent_of_the_mean_size": 13.2, "mean_absolute_difference_in_changes_between_members_as_percent_of_their_mean_size": 40.5}, "LDA against r²SCAN+rVV10": {"on_each_member's_sign": {"agree": 3, "disagree": 0}, "on_each_pair's_order": {"agree": 3, "disagree": 0}, "mean_difference": -2.2, "mean_absolute_difference_as_percent_of_the_mean_size": 1.1, "mean_absolute_difference_in_changes_between_members_as_percent_of_their_mean_size": 36.0}, "one-shot HSE06 against r²SCAN+rVV10": {"on_each_member's_sign": {"agree": 3, "disagree": 0}, "on_each_pair's_order": {"agree": 3, "disagree": 0}, "mean_difference": -84.0, "mean_absolute_difference_as_percent_of_the_mean_size": 12.6, "mean_absolute_difference_in_changes_between_members_as_percent_of_their_mean_size": 41.6}, "HSE06 against r²SCAN+rVV10": {"on_each_member's_sign": {"agree": 3, "disagree": 0}, "on_each_pair's_order": {"agree": 3, "disagree": 0}, "mean_difference": -84.8, "mean_absolute_difference_as_percent_of_the_mean_size": 12.7, "mean_absolute_difference_in_changes_between_members_as_percent_of_their_mean_size": 43.1}}}, {"quantity": "the film's gap, in eV", "methods_and_checks": ["Single points, in VASP unless another code is named, on r²SCAN+rVV10 structures that the learned potential PET-MAD searched, at 0 K with static nuclei. One-shot HSE06 is HSE06's energy and levels on r²SCAN+rVV10's orbitals, without self-consistency. The crystals' ionisation energies in HSE06, one-shot or self-consistent, against 9 from photoemission on oxides and GaN: 7% off on average (our mark is 10%), and 3 are too large in size; the changes between them are 71% off (mark 50%), and 24 of 27 go the right way. This missed our marks. A search with twice the effort, from another seed, found a lower form, by over 0.02 J/m², in 0 of 40 bare films that keep their phase. The largest gain was 0.00 J/m², or 0% of their mean surface energy. The records give the forms so found, but a film with no such start may have missed as much. One-shot gaps are wider than self-consistent ones by 10% in TiO2, 32% in CeO2, and within 5% of them in our other compounds that had both."], "members": [{"member": "HfO2", "note": "A film that we count as having left this phase is 0.05 J/m² lower in r²SCAN+rVV10.", "r²SCAN+rVV10": 4.45, "one-shot HSE06": 5.45, "HSE06": 5.31}, {"member": "ZrO2", "r²SCAN+rVV10": 4.15, "one-shot HSE06": 5.35, "HSE06": 5.23}, {"member": "Hf0.5Zr0.5O2", "r²SCAN+rVV10": 4.19, "one-shot HSE06": 5.38, "HSE06": 5.26}], "agreement": {"margin": 0.05, "all methods": {"on_each_member's_sign": {"agree": 3, "disagree": 0}, "on_each_pair's_order": {"agree": 1, "disagree": 0, "too_close_to_tell": 2}}, "one-shot HSE06 against r²SCAN+rVV10": {"on_each_member's_sign": {"agree": 3, "disagree": 0}, "on_each_pair's_order": {"agree": 2, "disagree": 0, "too_close_to_tell": 1}, "mean_difference": 1.13, "mean_absolute_difference_as_percent_of_the_mean_size": 26.5, "mean_absolute_difference_in_changes_between_members_as_percent_of_their_mean_size": 66.7}, "HSE06 against r²SCAN+rVV10": {"on_each_member's_sign": {"agree": 3, "disagree": 0}, "on_each_pair's_order": {"agree": 1, "disagree": 0, "too_close_to_tell": 2}, "mean_difference": 1.0, "mean_absolute_difference_as_percent_of_the_mean_size": 23.5, "mean_absolute_difference_in_changes_between_members_as_percent_of_their_mean_size": 73.3}}}, {"quantity": "the crystal's ionisation energy through the film's faces, as their mean, in eV", "methods_and_checks": ["Single points, in VASP unless another code is named, on r²SCAN+rVV10 structures that the learned potential PET-MAD searched, at 0 K with static nuclei. One-shot HSE06 is HSE06's energy and levels on r²SCAN+rVV10's orbitals, without self-consistency. The crystals' ionisation energies in HSE06, one-shot or self-consistent, against 9 from photoemission on oxides and GaN: 7% off on average (our mark is 10%), and 3 are too large in size; the changes between them are 71% off (mark 50%), and 24 of 27 go the right way. This missed our marks. A search with twice the effort, from another seed, found a lower form, by over 0.02 J/m², in 0 of 40 bare films that keep their phase. The largest gain was 0.00 J/m², or 0% of their mean surface energy. The records give the forms so found, but a film with no such start may have missed as much. One-shot gaps are wider than self-consistent ones by 10% in TiO2, 32% in CeO2, and within 5% of them in our other compounds that had both."], "members": [{"member": "HfO2", "note": "A film that we count as having left this phase is 0.05 J/m² lower in r²SCAN+rVV10.", "r²SCAN+rVV10": 6.23, "one-shot HSE06": 6.98, "HSE06": 6.91}, {"member": "ZrO2", "r²SCAN+rVV10": 6.13, "one-shot HSE06": 6.87, "HSE06": 6.8}, {"member": "Hf0.5Zr0.5O2", "r²SCAN+rVV10": 6.17, "one-shot HSE06": 6.92, "HSE06": 6.84}], "agreement": {"margin": 0.05, "all methods": {"on_each_member's_sign": {"agree": 3, "disagree": 0}, "on_each_pair's_order": {"agree": 2, "disagree": 0, "too_close_to_tell": 1}}, "one-shot HSE06 against r²SCAN+rVV10": {"on_each_member's_sign": {"agree": 3, "disagree": 0}, "on_each_pair's_order": {"agree": 2, "disagree": 0, "too_close_to_tell": 1}, "mean_difference": 0.747, "mean_absolute_difference_as_percent_of_the_mean_size": 12.1, "mean_absolute_difference_in_changes_between_members_as_percent_of_their_mean_size": 10.0}, "HSE06 against r²SCAN+rVV10": {"on_each_member's_sign": {"agree": 3, "disagree": 0}, "on_each_pair's_order": {"agree": 2, "disagree": 0, "too_close_to_tell": 1}, "mean_difference": 0.673, "mean_absolute_difference_as_percent_of_the_mean_size": 10.9, "mean_absolute_difference_in_changes_between_members_as_percent_of_their_mean_size": 10.0}}}, {"quantity": "the mean surface stress, in N/m", "methods_and_checks": ["Single points, in VASP unless another code is named, on r²SCAN+rVV10 structures that the learned potential PET-MAD searched, at 0 K with static nuclei. One-shot HSE06 is HSE06's energy and levels on r²SCAN+rVV10's orbitals, without self-consistency. It hasn't been checked against measurements. A search with twice the effort, from another seed, found a lower form, by over 0.02 J/m², in 0 of 40 bare films that keep their phase. The largest gain was 0.00 J/m², or 0% of their mean surface energy. The records give the forms so found, but a film with no such start may have missed as much."], "members": [{"member": "HfO2", "note": "A film that we count as having left this phase is 0.05 J/m² lower in r²SCAN+rVV10.", "r²SCAN+rVV10": -1.09}, {"member": "ZrO2", "r²SCAN+rVV10": -0.82}, {"member": "Hf0.5Zr0.5O2", "r²SCAN+rVV10": -0.84}]}, {"quantity": "the polar shift in the film's middle, as a percentage of the crystal's", "methods_and_checks": ["Single points, in VASP unless another code is named, on r²SCAN+rVV10 structures that the learned potential PET-MAD searched, at 0 K with static nuclei. One-shot HSE06 is HSE06's energy and levels on r²SCAN+rVV10's orbitals, without self-consistency. It hasn't been checked against measurements. A search with twice the effort, from another seed, found a lower form, by over 0.02 J/m², in 0 of 40 bare films that keep their phase. The largest gain was 0.00 J/m², or 0% of their mean surface energy. The records give the forms so found, but a film with no such start may have missed as much."], "members": [{"member": "HfO2", "note": "A film that we count as having left this phase is 0.05 J/m² lower in r²SCAN+rVV10.", "r²SCAN+rVV10": 100.0}, {"member": "ZrO2", "r²SCAN+rVV10": 103.0}, {"member": "Hf0.5Zr0.5O2", "r²SCAN+rVV10": 103.0}]}]}